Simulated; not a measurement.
{"formula": "KMnFeCl6", "space_group": "P312", "property": "electric field gradients and quadrupole couplings", "method": {"name": "r²SCAN+U+rVV10 (U = 1.7 eV on Mn and 2.5 eV on Fe)", "program": "dft", "known_error": "In our tests on 74 crystals, none a known magnet or with a U, 83 quadrupole couplings lay typically 10% from the measured ones, but small ones can be far off, and in four salts with nearly degenerate d orbitals Fe's Mössbauer splittings were mostly 1.6 to 3 times too large."}, "notes": ["The gradients are for atoms at rest. Vzz is the tensor's principal value of largest size. A coupling is the size of eQVzz/h, for the isotope's tabulated quadrupole moment Q (Stone, IAEA, INDC(NDS)-0833, 2021).", "The gradients are those of the magnetic state, whose order, uneven filling of the orbitals or slight distortion can give a site a gradient or an asymmetry that the structure's symmetry forbids. Where it makes a site's atoms differ, the largest is given. An NQR line leaves out the hyperfine field of that order, which would split it.", "The remaining notes are on the crystal's structure and ground state.", "In our tests on five chlorides and bromides, the gap in r²SCAN with a U was up to 1.5 eV too narrow.", "r²SCAN+U+rVV10 can choose the wrong magnetic order, or give one to a crystal that really has none."], "caution": "Some of these results are doubtful; see the notes after them.", "structure": {"cell": {"a": 6.418, "c": 6.673}, "sites": [["K", "1a", 0, 0, 0], ["Mn", "1d", "1/3", "2/3", 0.5], ["Fe", "1f", "2/3", "1/3", 0.5], ["Cl", "6l", 0.3787, 0.0149, 0.7089]], "relaxed_in": "r²SCAN+U+rVV10 (U = 1.7 eV on Mn and 2.5 eV on Fe)", "starting_structure": "a calculated one from the Alexandria database"}, "values": {"sites": {"K": {"Vzz_1e21_V_per_m2": -0.89, "asymmetry": 0.0, "isotope": "39K", "quadrupole_coupling_size_MHz": 1.3, "highest_NQR_line_MHz": 0.649}, "Mn": {"Vzz_1e21_V_per_m2": 0.58, "asymmetry": 0.0, "isotope": "55Mn", "quadrupole_coupling_size_MHz": 4.6, "highest_NQR_line_MHz": 1.38}, "Fe": {"Vzz_1e21_V_per_m2": -0.3, "asymmetry": 0.0}, "Cl": {"Vzz_1e21_V_per_m2": 8.78, "asymmetry": 0.88, "Vzz_axis": "towards a neighbouring Fe", "isotope": "35Cl", "quadrupole_coupling_size_MHz": 17.4, "highest_NQR_line_MHz": 9.72}}}, "ground_state": {"method": "r²SCAN+U+rVV10", "program": "dft", "energy_above_hull_meV_per_atom": 15, "magnetic_order": "ferrimagnetic"}, "notes_on_the_results": {"notes": ["By Löwdin's projections, Cl's p orbital along the axis of Vzz holds 1.79 electrons, and the two across it 1.91 each on average. These counts move charge from anions to cations, so they compare only between sites with like neighbours, and to about 0.03 electron. In our tests an imbalance of under 0.2 electron followed the gradient poorly.", "Where the asymmetry is near 1, Vzz's sign and axis say little.", "The remaining notes are on the crystal's structure and ground state.", "The crystal's relaxation began in space group P1 with 9 atoms in the primitive cell, and ended within 0.03 Å of the higher symmetry of space group P312."]}, "run_times": {"this_property": ["r²SCAN+U+rVV10 single point with electric field gradients (9 atoms, 192 k-points, spin-polarised): 73 s on 16 vCPUs (Intel Xeon).", "r²SCAN+U+rVV10 single point (9 atoms, 192 k-points, spin-polarised): 78 s on 16 vCPUs (Intel Xeon).", "Together these used 40 vCPU-minutes."]}}